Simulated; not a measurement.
{"formula": "K3PaPu2Se6", "space_group": "C2/m", "property": "Bader charges", "method": {"name": "r²SCAN+rVV10, with Bader's analysis of the density", "program": "our DFT code", "known_error": "In our tests on over 100 crystals, our DFT code's and VASP's mean charges of an element differed by 0.01 e in the median, and by about 0.3 e at most, in perchlorates, where our DFT code's match a calculation with all the electrons."}, "notes": ["A Bader charge is not an oxidation state: in a salt it's usually smaller, and in an alloy it also counts how the atoms share the space.", "Our own script averages the atoms' charges, and gives any maximum of the density on a bond between two like atoms of a non-metal or metalloid to those atoms.", "Electrons between the atoms, as in an electride, count as an atom's unless the density has a maximum there.", "The values leave out spin–orbit coupling.", "The remaining notes are on the crystal's structure and ground state.", "Few compounds of Pa have been made, so a missing competing phase is likelier than usual.", "A partly filled 5f shell has several states in r²SCAN, and a calculation can end in one that is up to 0.1 eV per atom above the lowest, with another gap and another ranking of the magnetic orders.", "The ground state's moments on protactinium and plutonium are the spins alone, without the orbital moments that spin–orbit coupling brings. The real moments on protactinium and plutonium, and their order, may be quite different, or they may vanish.", "r²SCAN+rVV10 can give a metal moments that are too large, or that the real one lacks, and can choose the wrong order."], "caution": "The crystal's structure or ground state is in some doubt; see the notes after the results.", "structure": {"cell": {"a": 7.42, "b": 12.927, "c": 7.935, "beta": 108.32}, "sites": [["K", "2a", 0, 0, 0], ["K", "4g", 0, 0.331, 0], ["Pa", "2d", 0, 0.5, 0.5], ["Pu", "4h", 0, 0.1664, 0.5], ["Se", "4i", 0.245, 0, 0.7113], ["Se", "8j", 0.2325, 0.3378, 0.7118]], "relaxed_in": "r²SCAN+rVV10", "starting_structure": "a calculated one from the Alexandria database"}, "values": {"mean_charges_e": {"K": 0.8, "Pa": 2.07, "Pu": 1.62, "Se": -1.28}, "mean_basin_volumes_Å3": {"K": 21.5, "Pa": 21.9, "Pu": 22.7, "Se": 38.2}}, "ground_state": {"method": "r²SCAN+rVV10", "program": "our DFT code", "energy_above_hull_meV_per_atom": 0, "magnetic_order": "ferromagnetic", "kind_of_order_is_decided_in_this_method": false}, "notes_on_the_results": {"notes": ["The remaining notes are on the crystal's structure and ground state.", "The magnetic order is undecided, since the lowest states are too close to rank with confidence.", "The magnetic order is in doubt, since the runs that ranked the orders may have filled the orbitals differently.", "The ground state's Fermi level lies less than 0.1 eV above a gap of about 0.3 eV, with 1 electron between them for every 12 atoms. r²SCAN puts the filled 5f levels of protactinium and plutonium too high and the empty ones too low, which can close a gap, and then makes its magnetic order unreliable."]}, "run_times": {"this_property": ["Our DFT code, r²SCAN+rVV10 single point with Bader charges (12 atoms, 294 k-points, spin-polarised): 5.9 min on 16 vCPUs (AMD EPYC)."]}}